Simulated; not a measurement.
{"formula": "AlOF", "space_group": "P2_1/c", "property": "spin–orbit splittings at the band edges", "method": {"name": "r²SCAN with spin–orbit coupling", "program": "dft", "known_error": "In our tests on 11 semiconductors with no atom heavier than tellurium, r²SCAN's split-off energies were typically 5% under the measured ones (in Carrier and Wei, arXiv:cond-mat/0403409), while its gaps are usually too narrow, and its spin splittings have had only one test against measurement (Sakano et al., arXiv:1205.3005)."}, "notes": ["The bands, and so the gap, were made self-consistent with spin–orbit coupling, with no atom moved.", "The crystal has an inversion, which with time reversal keeps every level twofold, so no band's spins are split.", "Coordinates of k are in the reciprocal axes of the conventional cell.", "The remaining notes are on the crystal's structure and ground state.", "The gap in r²SCAN is typically 20 to 30% too narrow, by our tests."], "caution": "The crystal's structure or ground state is in some doubt; see the notes after the results.", "structure": {"cell": {"a": 4.751, "b": 4.591, "c": 5.987, "beta": 103.58}, "sites": [["Al", "4e", 0.2065, 0.1022, 0.1821], ["O", "4e", 0.0868, 0.1764, 0.8817], ["F", "4e", 0.4634, 0.666, 0.8085]], "relaxed_in": "r²SCAN", "starting_structure": "a calculated one from the Alexandria database"}, "values": {"r²SCAN_gap_without_the_coupling_eV": 6.0, "r²SCAN_gap_with_the_coupling_eV": 6.0, "valence_top_at": "near k = (0, 0.21, 0)", "conduction_bottom_at": "Γ", "valence_spin_splitting_meV": 0, "valence_spin_splitting_coefficient_α_eV_Å": 0, "conduction_spin_splitting_meV": 0, "conduction_spin_splitting_coefficient_α_eV_Å": 0}, "ground_state": {"method": "r²SCAN", "program": "dft", "energy_above_hull_meV_per_atom": 59, "magnetic_order": "none"}, "notes_on_the_results": {"notes": ["Without the coupling, neither edge is a threefold level that lies clear of the other bands, so no split-off energy is given.", "The remaining notes are on the crystal's structure and ground state.", "Another structure of this formula, one from the Materials Project in space group Pnma, lies 25 meV per atom below the crystal."]}, "run_times": {"this_property": ["r²SCAN+SOC single point with band energies (12 atoms, 72 k-points, with a search for the band edges over many further k-points): 7 s on 16 vCPUs (AMD EPYC)."]}}